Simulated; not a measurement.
{"formula": "ZrNi5Al2", "space_group": "I4/mmm", "property": "relaxed structure and formation energy", "method": {"name": "r²SCAN", "program": "dft", "known_error": "On alloys and other crystals with few anions or none in our tests, it missed measured formation enthalpies by 0.05 eV per atom and volumes by 1.5% on average. Its competing phases and elements may have used any of our builds. Put on one zero, their energies agreed within 0.13 meV per atom in nine of ten, but about one magnetic run in fifty ended in another state."}, "notes": ["A learned potential took the relaxation's first steps, and DFT finished it. No distortion of lower symmetry was looked for, except any that an order of spins or orbitals brings, so the crystal may be unstable against one.", "The hull is built from a list of measured and predicted phases of these elements, in the same method. Most of those were relaxed by a learned potential and then loosely by DFT, which in a few left the potential's cell as it was.", "In our tests the cohesive energies of 22 transition metals missed by 0.4 eV per atom on average, and a compound carries its elements' errors in proportion.", "The states at the Fermi level are averaged over about 0.1 eV.", "A label such as Ni1 counts that element's sites, in the structure's order.", "The formation energy is relative to ω-Zr (lower in r²SCAN than its usual form), ferromagnetic fcc Ni and fcc Al.", "Our list of phases has no other structure of this formula, so none was compared."], "structure": {"cell": {"a": 3.828, "c": 13.461}, "sites": [["Zr", "2a", 0, 0, 0], ["Ni", "2b", 0, 0, 0.5], ["Ni", "8g", 0, 0.5, 0.1355], ["Al", "4e", 0, 0, 0.2521]], "relaxed_in": "r²SCAN", "before_relaxation": {"source": "a calculated one from the Alexandria database", "space_group": "I4/mmm", "cell": {"a": 3.865, "c": 13.622}, "sites": [["Zr", "2a", 0, 0, 0], ["Ni", "2b", 0, 0, 0.5], ["Ni", "8g", 0, 0.5, 0.1356], ["Al", "4e", 0, 0, 0.252]]}}, "values": {"formation_energy_eV_per_atom": -0.532, "energy_above_hull_meV_per_atom": 27, "cohesive_energy_eV_per_atom": 5.05, "band_gap_eV": 0.0, "states_at_fermi_level_per_eV_per_atom": 0.32, "unenhanced_sommerfeld_coefficient_mJ_per_K2_per_mol_of_atoms": 0.75, "density_g_per_cm3": 7.39, "volume_Å3_per_atom": 12.33, "magnetic_order": "none", "dimensions_of_bonding": 3, "is_polar": false, "nearest_neighbours_Å": {"Ni–Al": 2.44, "Ni–Ni": 2.64, "Zr–Ni": 2.64}, "neighbours": {"Zr": "12 Ni (8 at 2.64 and 4 at 2.71 Å) [cuboctahedron]", "Ni1": "8 Ni at 2.64 Å and 4 Zr at 2.71 Å [cuboctahedron]", "Ni2": "4 Al (2 at 2.44 and 2 at 2.47 Å), 2 Zr at 2.64 Å and 6 Ni (2 at 2.64 and 4 at 2.71 Å)", "Al": "8 Ni (4 at 2.44 and 4 at 2.47 Å) and 4 Al at 2.71 Å [cuboctahedron]"}, "shortest_distances_of_other_pairs_Å": {"Zr–Al": 3.39, "Zr–Zr": 3.83}, "lowest_mixture_of_other_formulas": [{"formula": "NiAl", "space_group": "Pm-3m", "share_of_atoms": 0.5, "formation_energy_eV_per_atom": -0.676, "structure_is_from": "the Materials Project"}, {"formula": "ZrNi3", "space_group": "P6_3/mmc", "share_of_atoms": 0.5, "formation_energy_eV_per_atom": -0.441, "structure_is_from": "the Materials Project"}], "energy_above_that_mixture_meV_per_atom": 27}, "notes_on_the_results": {"notes": ["The relaxed crystal is itself among the listed phases, one from Alexandria.", "No lower state came from starting with parallel spins."]}, "run_times": {"relaxation_and_ground_state": ["The learned potential PET-OMat, first guess at the structure, which DFT may not use (8 atoms): 7 s on 4 vCPUs (Intel Xeon).", "r²SCAN single point, 5 runs (8 atoms): from 6 s (400 k-points, light settings) to 11 s (972 k-points) on 4 vCPUs (AMD EPYC), summing to 46 s.", "r²SCAN relaxation (8 atoms, 400 k-points, 6 steps): 13 s on 4 vCPUs (AMD EPYC).", "r²SCAN single point with band energies (8 atoms, 400 k-points, bands at 210 k-points): 16 s on 4 vCPUs (AMD EPYC).", "Together these used 5.5 vCPU-minutes."]}}